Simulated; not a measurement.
{"material": "amorphous Y₂O₃ on 4H-SiC", "family": "amorphous insulators on GaN and silicon carbide", "design": {"channel": "4H-SiC", "host": "Y", "guest": null, "share": 0.3, "nitrogen": 0}, "what": "one cell of amorphous Y₂O₃", "formula": "Y40O60", "method": "Quenched from the melt with the learned potential PET-MAD, which also gave the vibrations, and relaxed with its cell in r²SCAN (our DFT code). The gap with vibrations is from one snapshot, so its difference from the gap at rest is noisy. A gap is at Γ. It passes over one filled level for every 20 anions, and up to as many empty ones that are spread over fewer than ten atoms. The optical permittivity is from r²SCAN in VASP.", "check_against_measurements": {"summary": "Barriers for holes were compared with 18 photoemission values from three groups, mostly of simple oxides on GaN. A change of insulator within one group's values was 0.63 eV off, against 1.03 eV for predicting no change, but among the metal oxides alone it was hardly better than predicting no change. Barriers for electrons failed the same check (1.6 eV off, no better than no change), and oxynitrides, the interface's own dipole and the other properties are unchecked.", "properties": {"barrier for holes": {"bar": "missed, with an error in a change of 0.63 eV, where 0.5 was allowed and predicting no change gives 1.03", "least_change_taken_as_resolved": "0.65 eV"}}, "failed": {"barrier for electrons": "an error in a change of 1.63 eV, against a bar of 0.50 and 1.60 for predicting no change"}}, "caveats": ["The hybrid's gaps of these glasses can miss those of real films by about 2 eV either way. Silica's is 9.9 eV against a measured 8.9 (Afanas'ev and Stesmans, 2000), and MgO's barriers on GaN are 2.3 eV for holes and 0.1 for electrons, against a measured 1.2 and 2.8 (Supardan and colleagues, 2019)."], "caution": "Some of these results are doubtful; see the notes after them.", "quench_ps": 13.8, "partly_crystallised": true, "density_g_cm3": 5.117, "optical_permittivity_zz": 3.878, "gap_ev": {"r2scan": 3.721, "hse06": 4.71, "dielectric_dependent_pbe0": 5.51, "dielectric_dependent_pbe0_with_vibrations": 5.36}, "cations": {"Y": {"anions_around": 6.275, "median_bond_angstrom": 2.284}}, "largest_force_left_ev_angstrom": 0.017, "structure_from_learned_potential": {"lattice_angstrom": [[11.557, 0.0, 0.0], [0.0, 11.557, 0.0], [0.0, 0.0, 11.557]], "sites_fractional": [["O", 0.7269, 0.7163, 0.4782], ["Y", 0.0546, 0.8904, 0.8323], ["Y", 0.3597, 0.5955, 0.5645], ["O", 0.0002, 0.7363, 0.236], ["Y", 0.5701, 0.3004, 0.2176], ["O", 0.9575, 0.0044, 0.711], ["Y", 0.2801, 0.9206, 0.5431], ["Y", 0.5568, 0.3513, 0.5347], ["O", 0.7715, 0.4949, 0.745], ["Y", 0.0699, 0.639, 0.586], ["Y", 0.8705, 0.6286, 0.3659], ["O", 0.4594, 0.9998, 0.5632], ["O", 0.7612, 0.6897, 0.2199], ["O", 0.6508, 0.9789, 0.0057], ["O", 0.4874, 0.7711, 0.8703], ["Y", 0.1985, 0.1017, 0.3159], ["O", 0.4117, 0.3954, 0.1823], ["O", 0.1584, 0.2233, 0.9329], ["Y", 0.0626, 0.3946, 0.3842], ["O", 0.4451, 0.0499, 0.8371], ["O", 0.2503, 0.6599, 0.1533], ["Y", 0.8471, 0.8577, 0.61], ["O", 0.3893, 0.2707, 0.9314], ["O", 0.3972, 0.4122, 0.4565], ["O", 0.5855, 0.9014, 0.309], ["O", 0.8345, 0.4791, 0.9906], ["O", 0.5104, 0.5151, 0.6567], ["O", 0.5811, 0.2186, 0.3907], ["O", 0.0186, 0.7225, 0.9913], ["Y", 0.9819, 0.9052, 0.3476], ["Y", 0.8736, 0.8031, 0.0998], ["Y", 0.262, 0.3437, 0.5783], ["O", 0.8525, 0.9531, 0.2127], ["O", 0.193, 0.512, 0.4799], ["O", 0.4163, 0.264, 0.6752], ["O", 0.1743, 0.9727, 0.9567], ["Y", 0.0301, 0.3343, 0.8553], ["O", 0.9447, 0.479, 0.2548], ["Y", 0.5303, 0.1517, 0.9775], ["Y", 0.2574, 0.3478, 0.0676], ["O", 0.5341, 0.7041, 0.1423], ["O", 0.14, 0.2453, 0.6974], ["O", 0.1676, 0.2394, 0.449], ["Y", 0.564, 0.101, 0.6876], ["Y", 0.8528, 0.3853, 0.6086], ["O", 0.0213, 0.5086, 0.7556], ["Y", 0.5244, 0.9107, 0.1328], ["Y", 0.1785, 0.8311, 0.0969], ["Y", 0.3409, 0.8924, 0.8604], ["O", 0.2344, 0.7443, 0.9017], ["Y", 0.072, 0.5746, 0.1402], ["Y", 0.8424, 0.3604, 0.1464], ["O", 0.8678, 0.0028, 0.4784], ["Y", 0.4991, 0.0453, 0.3817], ["O", 0.7593, 0.7233, 0.9696], ["O", 0.8793, 0.2696, 0.7665], ["Y", 0.6711, 0.6038, 0.6245], ["Y", 0.3944, 0.6707, 0.0184], ["O", 0.6906, 0.2215, 0.5955], ["O", 0.9874, 0.7492, 0.7261], ["O", 0.9138, 0.9738, 0.9591], ["O", 0.5832, 0.4847, 0.9287], ["Y", 0.7781, 0.1614, 0.4318], ["Y", 0.6014, 0.7213, 0.3328], ["O", 0.5078, 0.104, 0.1711], ["O", 0.1697, 0.2096, 0.1684], ["Y", 0.6738, 0.5822, 0.0758], ["O", 0.9319, 0.2579, 0.4868], ["Y", 0.1758, 0.5754, 0.8551], ["Y", 0.6573, 0.8408, 0.8592], ["Y", 0.0394, 0.1247, 0.578], ["Y", 0.8776, 0.6266, 0.8428], ["Y", 0.2796, 0.16, 0.8045], ["Y", 0.4353, 0.4274, 0.8206], ["O", 0.7984, 0.2081, 0.252], ["O", 0.9549, 0.5108, 0.4998], ["O", 0.6719, 0.2592, 0.0565], ["O", 0.7528, 0.7365, 0.7316], ["Y", 0.7845, 0.0878, 0.1061], ["O", 0.1166, 0.9964, 0.463], ["O", 0.6863, 0.4485, 0.2082], ["Y", 0.8279, 0.0934, 0.8206], ["O", 0.9652, 0.7607, 0.4794], ["O", 0.1751, 0.4454, 0.2354], ["O", 0.2428, 0.7416, 0.592], ["O", 0.1029, 0.9737, 0.2043], ["Y", 0.0711, 0.1025, 0.0504], ["O", 0.7085, 0.4589, 0.5082], ["O", 0.2245, 0.9815, 0.7202], ["O", 0.6529, 0.1902, 0.8372], ["O", 0.7084, 0.9741, 0.7261], ["Y", 0.3349, 0.5169, 0.3011], ["O", 0.3617, 0.8691, 0.0579], ["O", 0.3271, 0.5098, 0.949], ["Y", 0.7239, 0.3642, 0.8833], ["O", 0.3311, 0.9847, 0.3596], ["O", 0.4417, 0.6503, 0.4047], ["O", 0.91, 0.2131, 0.0114], ["O", 0.1021, 0.4566, 0.9904], ["O", 0.2765, 0.4894, 0.7136]]}, "structure_after_r2scan": {"lattice_angstrom": [[11.939, 0.089, 1.197], [0.089, 11.163, 0.048], [1.197, 0.048, 11.118]], "sites_fractional": [["O", 0.7441, 0.7382, 0.5417], ["Y", 0.096, 0.8368, 0.8067], ["Y", 0.3715, 0.5874, 0.5462], ["O", 0.9741, 0.7265, 0.2484], ["Y", 0.4972, 0.3354, 0.223], ["O", 0.0139, 0.9906, 0.7404], ["Y", 0.27, 0.8742, 0.4917], ["Y", 0.6017, 0.3816, 0.463], ["O", 0.7898, 0.4751, 0.7616], ["Y", 0.0667, 0.6049, 0.59], ["Y", 0.8631, 0.6108, 0.4007], ["O", 0.631, 0.0046, 0.5293], ["O", 0.737, 0.7025, 0.2747], ["O", 0.5854, 0.9897, 0.0594], ["O", 0.5223, 0.7301, 0.8065], ["Y", 0.23, 0.0975, 0.2666], ["O", 0.4679, 0.5152, 0.1473], ["O", 0.1147, 0.1921, 0.9391], ["Y", 0.0648, 0.3587, 0.3462], ["O", 0.4936, 0.9885, 0.8332], ["O", 0.2393, 0.7028, 0.1679], ["Y", 0.857, 0.8383, 0.6478], ["O", 0.3476, 0.2233, 0.8939], ["O", 0.4248, 0.4291, 0.4092], ["O", 0.584, 0.9551, 0.3018], ["O", 0.7644, 0.4947, 0.0229], ["O", 0.5145, 0.5088, 0.6146], ["O", 0.5796, 0.2072, 0.3415], ["O", 0.042, 0.7431, 0.9882], ["Y", 0.998, 0.8878, 0.3597], ["Y", 0.8734, 0.8185, 0.1274], ["Y", 0.2749, 0.3295, 0.5415], ["O", 0.827, 0.9436, 0.3027], ["O", 0.2197, 0.5246, 0.4716], ["O", 0.4158, 0.2272, 0.6109], ["O", 0.2267, 0.9467, 0.8713], ["Y", 0.0242, 0.3231, 0.8391], ["O", 0.9414, 0.4734, 0.2475], ["Y", 0.4698, 0.1262, 0.9949], ["Y", 0.2257, 0.3219, 0.0456], ["O", 0.5242, 0.7416, 0.0739], ["O", 0.1506, 0.2279, 0.6816], ["O", 0.1823, 0.2321, 0.4242], ["Y", 0.6251, 0.0919, 0.7053], ["Y", 0.8419, 0.3604, 0.5979], ["O", 0.0373, 0.5084, 0.768], ["Y", 0.4594, 0.887, 0.2041], ["Y", 0.2104, 0.8589, 0.0578], ["Y", 0.3888, 0.8521, 0.7735], ["O", 0.2892, 0.7183, 0.9045], ["Y", 0.08, 0.5905, 0.1374], ["Y", 0.8246, 0.3757, 0.1575], ["O", 0.898, 0.996, 0.5196], ["Y", 0.4807, 0.0773, 0.4653], ["O", 0.7654, 0.7419, 0.0183], ["O", 0.9086, 0.2278, 0.7239], ["Y", 0.6553, 0.5986, 0.6908], ["Y", 0.4337, 0.6125, 0.9695], ["O", 0.6973, 0.2428, 0.5635], ["O", 0.9758, 0.7355, 0.7366], ["O", 0.8629, 0.0013, 0.0416], ["O", 0.5596, 0.4862, 0.8615], ["Y", 0.7997, 0.1205, 0.4249], ["Y", 0.6824, 0.8468, 0.4059], ["O", 0.3606, 0.2313, 0.1542], ["O", 0.1052, 0.2248, 0.1962], ["Y", 0.6465, 0.6132, 0.1499], ["O", 0.9396, 0.2332, 0.4581], ["Y", 0.197, 0.5619, 0.8424], ["Y", 0.6336, 0.8415, 0.9137], ["Y", 0.0393, 0.1215, 0.5682], ["Y", 0.8639, 0.6156, 0.8698], ["Y", 0.2579, 0.123, 0.7824], ["Y", 0.4417, 0.3708, 0.7755], ["O", 0.8325, 0.1933, 0.2336], ["O", 0.9739, 0.4829, 0.4966], ["O", 0.6161, 0.2413, 0.0758], ["O", 0.7497, 0.7227, 0.7858], ["Y", 0.6867, 0.0879, 0.1726], ["O", 0.1337, 0.9761, 0.4345], ["O", 0.6604, 0.4396, 0.2649], ["Y", 0.8697, 0.0806, 0.8578], ["O", 0.9815, 0.7392, 0.4919], ["O", 0.1924, 0.4606, 0.2102], ["O", 0.2298, 0.728, 0.6565], ["O", 0.0833, 0.973, 0.179], ["Y", 0.9929, 0.1245, 0.1031], ["O", 0.7385, 0.4878, 0.5115], ["O", 0.3518, 0.9674, 0.6182], ["O", 0.5823, 0.2366, 0.833], ["O", 0.7461, 0.9817, 0.7841], ["Y", 0.313, 0.5751, 0.2796], ["O", 0.3362, 0.9781, 0.1101], ["O", 0.3238, 0.4681, 0.9278], ["Y", 0.6881, 0.363, 0.9113], ["O", 0.3603, 0.0043, 0.3592], ["O", 0.3827, 0.7306, 0.3888], ["O", 0.8749, 0.2568, 0.9788], ["O", 0.089, 0.4514, 0.9881], ["O", 0.2908, 0.458, 0.691]]}, "notes_on_the_results": {"known_limit": "Against 12 measured cases on GaN and SiC, ten of this method's conduction edges were within about 0.8 eV, as often high as low. MgO's was about 3 eV too low, and that of an oxide of Al and Ti 1.5 eV too high. So a change in the barrier for electrons between insulators was no better than predicting none. "}, "run_times": ["r²SCAN and HSE06 on the channel's crystal in our DFT code (8 atoms): 8 s on 16 vCPUs (Intel Xeon).", "melt, quench and vibrations of the glass with PET-MAD, 6 runs (100 atoms): 794 to 1,457 s each on 4 vCPUs (AMD EPYC, Intel Xeon).", "r²SCAN relaxation of the glass in our DFT code, 6 runs (100 atoms): 71 to 793 s each on 16 vCPUs (AMD EPYC, Intel Xeon).", "levels of the glass in our DFT code, once with HSE06 and twice with dielectric-dependent PBE0, 6 runs (100 atoms): 268 to 374 s each on 16 vCPUs (AMD EPYC, Intel Xeon).", "melt and quench of the insulator on the channel with PET-MAD, 10 runs (270 atoms): 804 to 2,612 s each on 16 vCPUs (AMD EPYC, Intel Xeon).", "r²SCAN relaxation of the stack in our DFT code, 10 runs (366 atoms): 204 to 384 s each on 16 vCPUs (AMD EPYC, Intel Xeon)."]}